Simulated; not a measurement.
{"film": "amorphous In–Ga–Sn oxide (In:Ga:Sn = 4:1:1)", "defect": "an oxygen vacancy", "series": "Oxygen vacancies in amorphous In–Ga–Sn oxide (In:Ga:Sn = 4:1:1), from site to site", "method": "Plane-wave PAW DFT in our DFT code, at the one k-point (¼, ¼, ¼) and at the film's own fixed lattice. r²SCAN found the structures, with the middle of a smooth cutoff at 330 eV in the searches and then at 540 eV. HSE06, DD-PBE0 and HISS are single points at those structures, at 510 eV. DD-PBE0 has 1/ε∞ = 0.254 of exact exchange, by the film's calculated ε∞, and HISS is a double range-separated hybrid. An even number of electrons was relaxed without spin, and then tested for a lower magnetic state in r²SCAN, but in the hybrids only at saddles with a narrow gap. \"HSE06, relaxed\" is no single point, but has each structure converged again in HSE06. At each charge DFT relaxed starting structures about the site, and for a full shell that stayed there a learned potential proposed more. The lowest form at the site was taken, which needn't be the lowest in the cell. Where hops were searched, it then settled, step by step, into any lower minimum that it reaches with its electrons kept, either over less than 0.2 eV or, if that minimum is no hop away, by a way no higher than its lowest hop. Values are for the settled form unless they say otherwise. A vacancy lies at that O site of the perfect film which is left over when all O are matched to those by the least movement, so it can move while trapped electrons stay on some of the same metals. An ionised one often settles at another site, and its main level then includes that move. Annealing, which wasn't done, would let an ionised one find lower sites and the glass close up further about it, and so raise its levels. Where no other start held two electrons, some moved metals or an O by 1 to 3 Å to make room for them, and how fast such a form arises is unknown. A formation energy has the Fermi level at the conduction edge, counts O from ½O₂ and H from ½H₂ at rest, and has Kumagai and Oba's correction for a charge's images. A level (q/q′) is the Fermi level at which those charges tie. Levels are counted from the same method's conduction edge in the perfect cell, with its atoms at rest, so a negative one is in the gap and a positive one in the band. That edge is at Γ, from a 2×2×2 mesh. Electrons that spread over more than a quarter of the atoms are the band's, and give no value. Atoms' shares and charges, lengths and harmonic wavenumbers are r²SCAN's. A free energy adds the ideal gas and three modes for each atom that comes or goes, and no other change in the film's vibrations or edges. To see whether the glass itself had relaxed, each full shell's form was undone, with any missing O put back in the best of up to 25 holes. A form one hop away wasn't, and may include such a gain. It's the end of one of the lowest few hops, and others may end lower. A metal counts as bonded to O and to H within 2.65 and 2.45 Å for In, 2.35 and 2.2 Å for Ga and 2.6 and 2.35 Å for Sn. A bond to O is broken or made if it passes that by 0.15 Å on both sides. Coordinates are in Å from the O, the vacant site, the H or the middle of two H.", "film's_making": "The film is modelled by 6 cubic and periodic cells of 155 atoms, with no surface and no hydrogen of their own. They're fully oxidised (In at +3, Ga at +3, Sn at +4), so no cation dopes them, and they have no carriers. A learned potential cooled each from a melt, at 30 K/ps from 1,900 to 700 K, at no pressure. Its cations began mixed at random, and cells so small can't show whether they would separate. r²SCAN relaxed the cells to zero pressure, though a cube keeps a shear stress, mostly of 1 to 2 GPa, and aged them: it put a vacancy (neutral, and +2) or a proton at each O, or a hydride beside each metal atom, relaxed, undid that and relaxed again, and kept forms that were over 0.04 eV lower with no O–O or metal–metal bond. A wider search can still find lower ones. A sputtered or ALD film isn't made so, and its structure may differ.", "known_errors": "A random sample of defects was repeated, across some tens of amorphous oxides of In or Sn with various other cations. At the same structures, 34 r²SCAN levels differed in VASP by 0.03 eV, and 70 formation energies by 0.05 (root mean squares; 2 and 4% of the gap). From each method's conduction edge, 136 levels lay on average 0.53 eV higher in r²SCAN than in the RPA with G₀W₀'s edge, and 0.38 higher in HSE06 (20 and 14% of G₀W₀'s gap). DD-PBE0's and HISS's differed from the RPA's by 2 and 4% of it (root mean squares), though their gaps are 19 and 23% wider. None of those was a one-electron level, or that of a hydroxyl's own search. The following tests are of the same methods in amorphous In–Ga–Zn oxides, and not in this film. At 34 sites r²SCAN's search was repeated with twice the effort and another seed. Of their 60 forms, 49 kept their energy within 0.05 eV. Seven came out lower, by up to 0.4 eV (about 30% of r²SCAN's gap), and four higher, by up to 0.75. Forms in five compositions were relaxed again in cells eight times as large, in r²SCAN at the lower cutoff and with no new search. Some bare vacancies then gave their electrons to the band, and fell by 0.4 to 1.5 eV (30% of r²SCAN's gap or more), so the small cell can hold forms that a film wouldn't. They were all three neutral ones whose filled level lay within 0.3 eV of the conduction edge, three of 13 from there to 0.7, and seven of nine at +1 within 0.6, but none of 13 deeper forms. With electrons kept at the defect, 39 levels moved by 0.05 eV (root mean square; 4% of that gap), and 81 formation energies by 0.06, but 20 others, in which more than five atoms move over 0.5 Å, by 0.18 (15%). Where the ionised vacancy barely stays at its site, how far it settles depends on the search. ", "lab_check": "Nothing that this method gives for defects in this film has been checked against measurements. Against six measured amorphous oxides with Sn or Mg, HSE06's gaps were on average 31% too narrow, and HISS's and DD-PBE0's 12 and 15% off (root mean squares). What follows is of the same method in oxides of In, Ga and Zn alone. We found no measured thermodynamic level or formation energy of this defect in an amorphous film, so those and their trends with composition are unchecked. In crystalline ZnO, each method makes the vacancy deep, with no stable +1 charge, as is observed. Its filled level's depth there was 32% (1.0 eV) less than its absorption peak's energy in HSE06, which misses our bar of 0.8 eV, and 9 to 11% less in DD-PBE0 and HISS. With no bar set, 53 neutral vacancies' filled levels in amorphous InGaZnO₄ were compared with the mean optical depths of states in two sorts of transistor, which were put down to vacancies only by comparison with DFT. On average HSE06's were 17 and 31% too shallow, DD-PBE0's 36 and 13% too deep, and HISS's within 15%. HSE06's gap of amorphous InGaZnO₄ is 21% under measured ones, and DD-PBE0's and HISS's are 8 to 9% over.", "cell": {"atoms": "In40 Ga10 Sn10 O95", "side_Å": 12.57, "film's_density_g/cm³": 6.61}, "site": "cell 6, site 76 (In2Sn), an O that was chosen at random, apart from its cell's others, but its defect then led to a lower form of the cell, in which it needn't be a typical one", "that_O_in_the_perfect_film": {"its_metals_(and_how_many_O_each_has)": "Sn at 2.02 Å (6 O), In at 2.08 Å (5 O), In at 2.17 Å (6 O)", "Bader_charge_e": -1.29, "electron's_potential_energy_over_the_mean_at_O_eV": 0.07, "atoms_within_3.5_Å_xyz": "O 0.00 0.00 0.00; Sn 0.50 -1.90 -0.47; In -1.32 1.04 -1.24; In -0.72 -0.30 2.03; O -2.28 0.94 1.16; O -0.70 -2.33 1.27; O 2.06 -1.13 -1.45; O 1.90 2.04 -1.20; O -0.87 -2.28 -1.90; O 1.22 -0.61 2.84; In 3.09 0.51 -0.54; O -0.14 1.69 2.69; O -0.81 3.02 -0.61; O 2.17 -2.23 1.03; O -0.58 1.01 -3.19; In -1.17 2.88 1.41"}, "cell's_gap_eV": {"r²SCAN": 1.21, "HSE06": 2.18, "DD-PBE0": 2.91, "HISS": 3.13, "HSE06, relaxed": 2.23}, "calculated_static_permittivity_in_the_correction": 15.8, "charges": [{"charge": "+2", "starting_structures": "30, of which 7 went to another place or bonding", "film's_change": {"furthest_move": "In by 1.14 Å", "move_over_0.5_Å": "2 In, 6 O and 1 Sn", "bonds_broken": "6 In–O and 1 Ga–O", "bonds_made": "4 In–O, 1 Ga–O and 1 Sn–O"}, "atoms_within_3.5_Å_xyz": "In -0.51 -0.46 2.12; O 1.63 -0.55 -1.55; O -0.56 -2.17 0.90; Sn 0.73 -2.17 -0.91; O 0.59 1.36 1.99; O -1.99 0.89 1.42; O -0.99 -2.14 -1.96; In -2.13 1.77 -1.47; O 2.09 2.11 -1.11; O -0.89 3.05 -0.40; In 3.15 0.51 -0.43; O 2.13 -2.37 0.54; O -0.80 1.12 -2.95; In -0.85 2.79 1.68; O 1.30 -1.39 2.87", "formation_energy_eV": {"r²SCAN": 2.24, "HSE06": 2.12, "DD-PBE0": 2.78, "HISS": 3.06, "HSE06, relaxed": 2.18}, "of_which_the_images'_correction_in_r²SCAN_eV": 0.25, "a_lower_form_one_hop_away": {"hop": "the vacancy moves", "barrier_in_r²SCAN_eV": 0.5, "formation_energy_eV": {"r²SCAN": 0.88, "HSE06": 0.99, "DD-PBE0": 1.64, "HISS": 2.01, "HSE06, relaxed": 1.07}}}, {"charge": "+1", "starting_structures": "5, of which 4 gave electrons to the conduction band", "trapped_electrons": {"of_the_highest_filled_level": "Sn with 5 O has 26% (and gains 0.50 e), In with 5 O has 5% (and gains 0.11 e)", "closest_of_those_metals": "Sn–In at 3.26 Å, against 3.20 in the perfect film"}, "film's_change": {"furthest_move": "In by 1.09 Å", "move_over_0.5_Å": "2 In", "bonds_broken": "1 In–O", "bonds_made": "3 In–O, 1 Ga–O and 1 Sn–O"}, "trapped_electrons'_Kohn–Sham_level_eV": {"r²SCAN": -0.13, "HSE06": -0.52, "DD-PBE0": -1.19, "HISS": -1.04, "HSE06, relaxed": -0.61}, "formation_energy_eV": {"r²SCAN": 3.51, "HSE06": 3.65, "DD-PBE0": 4.0, "HISS": 4.65, "HSE06, relaxed": 3.68}, "of_which_the_images'_correction_in_r²SCAN_eV": 0.09}, {"charge": "0", "starting_structures": "33, of which 1 went to another place or bonding and 6 gave electrons to the conduction band", "trapped_electrons": {"of_the_highest_filled_level": "Sn with 4 O has 17% (and gains 0.74 e), In with 4 O has 16% (and gains 0.44 e)", "closest_of_those_metals": "Sn–In at 3.02 Å, against 3.54 in the perfect film"}, "film's_change": {"furthest_move": "In by 0.69 Å", "move_over_0.5_Å": "1 In", "bonds_broken": "1 In–O", "bonds_made": "2 In–O"}, "atoms_within_3.5_Å_xyz": "Sn 0.33 -1.70 -0.57; In -1.15 0.86 -1.20; In -0.74 -0.38 2.22; O -2.17 0.83 1.18; O -0.71 -2.25 1.25; O 2.11 -1.10 -1.40; O 1.85 2.02 -1.17; O -0.78 2.94 -0.61; O -0.08 1.64 2.69; O 1.24 -0.68 2.85; O -0.92 -2.38 -2.01; In -1.10 2.84 1.42; O -0.47 0.97 -3.18; In 3.27 0.68 -0.53; O 2.35 -2.25 1.05", "trapped_electrons'_Kohn–Sham_level_eV": {"r²SCAN": -0.78, "HSE06": -1.35, "DD-PBE0": -2.04, "HISS": -1.93, "HSE06, relaxed": -1.41}, "formation_energy_eV": {"r²SCAN": 3.54, "HSE06": 3.43, "DD-PBE0": 3.46, "HISS": 3.99, "HSE06, relaxed": 3.42}}], "level_(+2/0)_from_the_conduction_edge_eV": {"r²SCAN": 0.65, "HSE06": 0.66, "DD-PBE0": 0.34, "HISS": 0.46, "HSE06, relaxed": 0.62}, "that_level_with_the_lower_forms_one_hop_away_eV": {"r²SCAN": 1.33, "HSE06": 1.22, "DD-PBE0": 0.91, "HISS": 0.99, "HSE06, relaxed": 1.17}, "stable_charge_at_the_conduction_edge,_before_any_hop": {"r²SCAN": "+2", "HSE06": "+2", "DD-PBE0": "+2", "HISS": "+2", "HSE06, relaxed": "+2"}, "those_methods_agree_on_it": true, "levels_with_every_charge_at_the_chosen_site_eV": {"(+2/+1)": {"r²SCAN": 1.27, "HSE06": 1.53, "DD-PBE0": 1.23, "HISS": 1.59, "HSE06, relaxed": 1.51}, "(+1/0)": {"r²SCAN": 0.03, "HSE06": -0.22, "DD-PBE0": -0.55, "HISS": -0.66, "HSE06, relaxed": -0.26}}, "correlation_energy_U_there,_the_second_electron's_level_less_the_first's_eV": {"r²SCAN": -1.24, "HSE06": -1.75, "DD-PBE0": -1.77, "HISS": -2.25, "HSE06, relaxed": -1.77}, "notes": ["Adding this defect and undoing it lowered the cell by 0.22 eV in r²SCAN, so the search began again from the lower cell, in which the chosen O may have moved, and all values are counted from that.", "At charge +2, the film doesn't go back once the defect is undone, but in r²SCAN stays 0.05 eV over where it began.", "At charge +1, in r²SCAN and HSE06, the highest filled level lies over the conduction edge or within 0.6 eV of it, so in a larger cell the band may take its electrons."], "note_on_the_runs": "A run of rough relaxations has up to four, with the time of all and the steps of the longest.", "run_times": ["rough r²SCAN relaxations of a search, in our DFT code, 63 runs (154 to 155 atoms): 59 to 1,743 s each on 4 vCPUs (AMD EPYC, Intel Xeon).", "relaxations with a learned potential, and not DFT, 4 runs (154 atoms): 6 to 9 s each on one shared H100.", "r²SCAN relaxation and single point, in our DFT code, 7 runs (154 to 155 atoms): 151 to 1,430 s each on 8 vCPUs (AMD EPYC, Intel Xeon).", "single points in HSE06, DD-PBE0, HISS, with the search for lower states, in our DFT code (154 atoms): 635 s on 16 vCPUs (AMD EPYC).", "HSE06 relaxation and single point, in our DFT code, 2 runs (154 to 155 atoms): 398 to 576 s each on 16 vCPUs (AMD EPYC, Intel Xeon).", "single points in HSE06, DD-PBE0, HISS, with the search for lower states, in our DFT code, 3 runs (154 to 155 atoms): 38 to 156 s each on one H100.", "HSE06 relaxation and single point, in our DFT code, 2 runs (154 atoms): 26 to 50 s each on one H100.", "the molecule O₂ in each method, in our DFT code (2 atoms): 59 s on one H200.", "r²SCAN force constants by finite differences, in our DFT code (155 atoms): 499 s on 8 vCPUs (Intel Xeon).", "single points in r²SCAN, HSE06, DD-PBE0, HISS, with the search for lower states, in our DFT code (155 atoms): 1,863 s on 32 vCPUs (AMD EPYC).", "single points in HSE06, with the search for lower states, in our DFT code (155 atoms): 33 s on one H100."]}